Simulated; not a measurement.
{"formula": "Mg4Pd2PtAg", "space_group": "R-3m", "property": "optical response and colour of a metal", "method": {"name": "r²SCAN", "program": "dft", "known_error": "In our tests on 21 metals, its reflectance near 633 nm missed the measured one by 4 percentage points in the median, but by 19 to 28 in copper, TiN and AuAl₂, and in an earlier test by 38 in VN."}, "notes": ["The spectrum is that of independent particles, without local fields or spin–orbit coupling. The free electrons' damping isn't calculated, but taken as 0.1 eV. The transitions between bands are smeared by 0.1 eV, and their lifetimes, which would smooth peaks and dips, are left out.", "A reflectance is a flat surface's at normal incidence, and the colour is that of its mirror reflection in daylight. They and ε are means over polarisations. The film is free-standing and has that mean ε, and the sunlight is AM1.5G. The sphere is far smaller than the wavelength, and a value for a range is a mean over photon energy. The dip is the lowest clear local minimum from 390 to 750 nm, and its place is only rough.", "The lowest plasmon is taken as the first energy at which ε₁ rises through zero with an ε₂ under 2, or under 5 if that zero is sharp. The strongest peak of energy loss can lie far higher. Over 8 eV ε₁ often grazes zero, so the plasmon can be many eV wide, and another zero could have counted. Its energy hasn't been tested against measurement."], "structure": {"cell": {"a": 4.503, "c": 22.111}, "sites": [["Mg", "6c", 0, 0, 0.1218], ["Mg", "6c", 0, 0, 0.3719], ["Pd", "6c", 0, 0, 0.2484], ["Pt", "3a", 0, 0, 0], ["Ag", "3b", 0, 0, 0.5]], "relaxed_in": "r²SCAN", "starting_structure": "a calculated one from the Alexandria database"}, "values": {"unscreened_plasma_energy_of_free_electrons_eV": 7.06, "least_unscreened_plasma_energy_over_polarisations_eV": 6.95, "polarisation_of_plasmon_and_onset": "none, as they are those of the mean ε", "lowest_plasmon_eV": 14.36, "interband_onset_eV": null, "reflectance_percent": {"450 nm": 59, "550 nm": 63, "633 nm": 75, "650 nm": 78}, "permittivity_at_633_nm": {"ε1": -11, "ε2": 6.6}, "dip_in_reflectance": {"wavelength_nm": 490, "reflectance_percent": 54}, "interband_ε2": {"0.5 eV": 117, "0.75 eV": 36, "1 eV": 15, "1.25 eV": 8.2, "1.5 eV": 5.5, "2 eV": 6.1, "3 eV": 6.8, "5 eV": 3.3}, "plasmonic_quality_−ε1/ε2_at_633_nm": 1.7, "colour_CIELAB": {"L*": 84, "a*": 7, "b*": 6, "C*": 9}, "sunlight_absorbed_by_an_opaque_piece_percent": 21, "daylight_through_a_10_nm_film_percent": 44, "width_of_hyperbolic_range_eV": 0.0, "absorption_of_a_small_sphere_in_water_um2_per_um3": {"400 to 700 nm": 28, "700 to 1350 nm": 1.8}, "mean_interband_ε2_from_800_to_2500_nm": 27}, "ground_state": {"method": "r²SCAN", "program": "dft", "energy_above_hull_meV_per_atom": 13, "magnetic_order": "none"}, "notes_on_the_results": {"notes": ["The free electrons' plasma energy is 7.06 eV (7.1 across c and 7.0 along c). The mean ε₁ first rises through zero at 6.89 eV, but with an ε₂ of 2.3 that is too damped to count as a plasmon. With such a loss a zero counts only if its width is under a fifth of its energy, and this one's width is 3.71 eV. The lowest zero that is sharp, or has little loss, is the plasmon at 14.36 eV.", "Up to 8 eV, the mean ε₂ of the transitions between bands has a local peak of 9.2 at 2.6 eV. It is already over 1 at 0.3 eV, the lowest energy that is looked at, so no onset is given. A clear window, in which it stays under 1 just above the plasmon, is looked for only where the plasmon lies under 5 eV.", "Between 0.5 and 5 eV, a small sphere of it in water absorbs with its most prominent peak at 4.83 eV, where its cross-section for each volume is 119 μm² per μm³ and ε is −1.9 + 3.5i. The sphere's plasmon needs ε₁ near −3.5 and a small ε₂.", "From 6.82 eV to 6.92 eV, ε₁ is negative for one polarisation and positive for another. But to count as hyperbolic it has to be larger in size than ε₂ in both, and no such range is 0.05 eV wide. Within that stretch it comes nearest at 6.88 eV, where ε is −0.05 + 2.2i across c and 0.06 + 2.4i along c."]}, "run_times": {"this_property": ["r²SCAN single point with independent-particle optics (8 atoms, 500 k-points, 114 bands, k·p interpolation between the k-points): 43 s on 4 vCPUs (AMD EPYC)."]}}